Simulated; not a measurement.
{"formula": "ZnNiGaO4", "space_group": "C2/c", "property": "refractive index and optical absorption", "method": {"name": "r²SCAN+U by independent particles, moved to HSE06's gap, without excitons, local fields, phonons or spin–orbit coupling", "program": "dft", "known_error": "We have no test on magnets, and in our tests on 54 other crystals with direct gaps over 1.2 eV, it missed the refractive index measured below the gap by 3% on average."}, "notes": ["HSE06 can hold up moments and open a false gap in a compound that is really a metal, as many with one d electron or a mixed valence are.", "The onsets share the error of HSE06's gap. In our tests on 44 magnetic insulators of 3d metals, HSE06 missed the measured gap, mostly an edge of absorption, by 0.7 eV on average, and was usually too wide.", "Coordinates of k are in the reciprocal axes of the conventional cell.", "The remaining notes are on the crystal's structure and ground state.", "In our tests on oxides, the gap in r²SCAN with a U missed measured ones by 0.5 eV on average, and was about as often too wide as too narrow.", "r²SCAN+U can choose the wrong magnetic order, or give one to a crystal that really has none.", "With a U, an order of the d orbitals can distort a crystal far more than it really does."], "caution": "Some of these results are doubtful; see the notes after them.", "values": {"refractive_index_at_long_wavelengths": 2.27, "electronic_permittivity": 5.15, "refractive_index_at_589_nm": 2.64, "refractive_index_at_589_nm_by_polarisation": {"nearly perpendicular to the bc plane": 2.56, "along b": 2.59, "at 7° from c": 2.75}, "birefringence_at_long_wavelengths": 0.218, "birefringence_at_589_nm": 0.197, "abbe_number": null, "onset_of_direct_absorption_at_1_per_μm_eV": 2.22, "onset_above_band_gap_eV": 0.31, "onset_of_direct_absorption_at_10_per_μm_eV": 2.35, "direct_absorption_at_589_nm_per_μm": 0, "efficiency_of_an_ideal_solar_cell_0.5_μm_thick_by_direct_absorption_percent": 15.1}, "structure": {"cell": {"a": 8.136, "b": 8.109, "c": 5.897, "beta": 133.43}, "sites": [["Zn", "4e", 0, 0.38, 0.25], ["Ni", "4c", 0.25, 0.25, 0], ["Ga", "4a", 0, 0, 0], ["O", "8f", 0.0126, 0.2402, 0.9914], ["O", "8f", 0.2262, 0.0154, 0.9675]], "relaxed_in": "r²SCAN+U (U = 2.4 eV on Ni)", "starting_structure": "a calculated one from the Alexandria database"}, "ground_state": {"method": "r²SCAN+U", "program": "dft", "energy_above_hull_meV_per_atom": 2, "magnetic_order": "antiferromagnetic", "kind_of_order_is_decided_in_this_method": false}, "notes_on_the_results": {"notes": ["Every transition is moved up by 1.52 eV, which makes the least direct gap 2.22 eV, as in HSE06. The band gap in HSE06 is 1.91 eV, and without phonons nothing is absorbed between the two.", "The transition across r²SCAN+U's least direct gap, at a point near k = (0.99, 0, −0.73), is weak: its Kane energy 2|p|²/m is 0.31 eV, as a mean over polarisations. No transition at that point up to 3.0 eV higher has a mean Kane energy of 1 eV.", "Some polarisation reaches 1 per μm at 2.22 eV, and at 2.39 eV all of them do, a spread of 0.17 eV. The first polarisation lies nearly perpendicular to the ab plane and the last at 9° from a, 89° apart.", "Up to 9 eV, the mean ε₂, smoothed, has peaks of 4.1 at 2.7 eV, 3.9 at 3.8 eV and 4.7 at 5.6 eV.", "The mean index rises by 0.2419 from 656 to 486 nm, for an Abbe number of 6.8, which doesn't count, since the crystal absorbs at or near those wavelengths.", "Sunlight (AM1.5G) offers 16.6 mA/cm² above the band gap of 1.91 eV, of which a film 500 nm thick on a mirror, with no reflection at its front, absorbs 10.3 by direct transitions. With only the radiative loss of a perfect absorber with that gap, a film's efficiency would be 15.1%. With so indirect a gap a real film also absorbs with a phonon's help, as silicon does, and could be far more efficient. That is as uncertain as the absorption near the edge.", "The shift exceeds the gap that it corrects, so the strength of the absorption near the edge is uncertain. Where that absorption is strong, the index is uncertain too, even at long wavelengths. In a magnet one shift for all transitions is crude, and those within an ion's own shell, which colour many such crystals, are missing.", "The remaining notes are on the crystal's structure and ground state.", "The crystal's relaxation began in space group Imma with 14 atoms in the primitive cell, and didn't keep that symmetry.", "The magnetic order is undecided, since the lowest states are too close to rank with confidence.", "The gap depends on the order: in r²SCAN+U and on the same k-points, another state, with a net moment of 1.0 μB per formula unit, has a gap that is 0.14 eV narrower.", "Against the structure on which the magnetic orders were first compared, the lowest one's relaxation strains the crystal by up to 3.0% and shifts atoms by up to 0.07 Å."]}, "run_times": {"this_property": ["HSE06 single point with band energies (14 atoms, 48 k-points, bands at 4 k-points, spin-polarised): 70 s on 16 vCPUs (AMD EPYC).", "r²SCAN+U single point with independent-particle optics, 2 runs (14 atoms, 300 k-points, spin-polarised): 1.8 min (1 k-point for the optics, 28 empty bands) and 18 min (45 empty bands) on 16 vCPUs (AMD EPYC).", "Together these used 5.7 vCPU-hours."]}}